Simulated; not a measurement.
{"formula": "HgO2", "space_group": "C2/m", "property": "relaxed structure and formation energy", "method": {"name": "r²SCAN+rVV10", "program": "dft", "known_error": "On crystals of molecules or chains in our tests, it missed measured formation enthalpies by 0.07 eV per atom and volumes by 3% on average. Its competing phases and elements may have used any of our builds. Put on one zero, their energies agreed within 0.13 meV per atom in nine of ten, but about one magnetic run in fifty ended in another state."}, "notes": ["The values with spin–orbit coupling rest on a further run, with no atom moved. All the others leave it out.", "The hull is built from a list of measured and predicted phases of these elements, in the same method. Most of those were relaxed by a learned potential and then loosely by DFT, which in a few left the potential's cell as it was.", "The formation energy is relative to solid Hg and O₂ molecules."], "caution": "Some of these results are doubtful; see the notes after them.", "values": {"formation_energy_eV_per_atom": -0.002, "energy_above_hull_meV_per_atom": 320, "cohesive_energy_eV_per_atom": 2.15, "band_gap_eV": 0.71, "gap_is_direct": false, "least_direct_gap_eV": 1.54, "density_g_per_cm3": 9.04, "volume_Å3_per_atom": 14.23, "magnetic_order": "none", "formation_energy_with_spin_orbit_eV_per_atom": 0.003, "band_gap_with_spin_orbit_eV": 0.69, "least_direct_gap_with_spin_orbit_eV": 1.54, "dimensions_of_bonding": 1, "is_polar": false, "nearest_neighbours_Å": {"O–O": 1.46, "Hg–O": 2.06}, "neighbours": {"Hg": "8 O (2 at 2.06, 4 at 2.79 and 2 at 2.84 Å, the nearest two 180° apart) [2 more O at 3.20 Å]", "O": "1 O at 1.46 Å and 4 Hg (1 at 2.06, 2 at 2.79 and 1 at 2.84 Å)"}, "shortest_distances_of_other_pairs_Å": {"Hg–Hg": 3.4}, "lowest_mixture_of_other_formulas": [{"formula": "HgO", "space_group": "Pnma", "share_of_atoms": 0.667, "formation_energy_eV_per_atom": -0.448, "structure_is_from": "the Materials Project"}, {"formula": "O2", "space_group": "C2/m", "share_of_atoms": 0.333, "formation_energy_eV_per_atom": -0.068, "structure_is_from": "the Materials Project"}], "energy_above_that_mixture_meV_per_atom": 320}, "measured": ["Measured on HgO2 (Pbca): volume 14.62 Å³/atom (diffraction)."], "structure": {"cell": {"a": 4.686, "b": 4.914, "c": 4.093, "beta": 115.04}, "sites": [["Hg", "2a", 0, 0, 0], ["O", "4i", 0.4796, 0, 0.313]], "relaxed_in": "r²SCAN+rVV10", "before_relaxation": {"source": "a calculated one from the Materials Project", "space_group": "C2/m", "cell": {"a": 5.256, "b": 4.831, "c": 4.385, "beta": 119.6}, "sites": [["Hg", "2a", 0, 0, 0], ["O", "4i", 0.4632, 0, 0.3142]]}}, "notes_on_the_results": {"notes": ["DFT reaches this structure both by itself and after a learned potential has taken the relaxation's first steps. No distortion of lower symmetry was looked for, except any that an order of spins or orbitals brings, so the crystal may be unstable against one.", "Through its 8 O, Hg shares edges with 12 Hg.", "The strongest bonds, judged by their lengths, form chains, and the shortest contact between those is O–O at 2.65 Å.", "Another structure of this formula, a measured one (COD 1539442) in space group Pbca, lies 18 meV per atom below the crystal. That structure has a formation energy of −0.020 eV per atom and 14.5 Å³ per atom, and is listed with 12 atoms in its primitive cell. On its own mesh of k-points, that structure's gap is 0.7 eV in r²SCAN+rVV10 (a full calculation, which looks between those k-points, may find it up to 1 eV narrower, or closed).", "No moments survive from a start with parallel spins.", "The band gap is indirect, from the zone-boundary point k = (0.5, 0.5, −0.5) to a point near k = (0.1, 0, −0.4). The least direct gap lies at a point near k = (0.07, 0.16, −0.33). Here k is in the reciprocal axes of the conventional cell.", "At its size, the gap in r²SCAN+rVV10 is typically 20 to 40% too narrow, by our tests, and can be under half the real one."]}, "run_times": {"relaxation_and_ground_state": ["r²SCAN+rVV10 single point, 5 runs (3 atoms): from 4 s (288 k-points) to 8 s (1,024 k-points) on 4 vCPUs (Intel Xeon), summing to 29 s.", "r²SCAN+rVV10 relaxation, 5 runs (3 atoms): from 3 s (243 k-points, 2 steps) to 15 s (245 k-points, 13 steps) on 4 vCPUs, summing to 39 s.", "r²SCAN+rVV10 relaxation (3 atoms, 896 k-points, 2 steps): 6 s on 16 vCPUs (AMD EPYC).", "r²SCAN+rVV10 single point with band energies, 3 runs (3 atoms, 567 k-points): from 4 s (bands at 15 k-points) to 7 s (bands at 47 k-points) on 4 vCPUs, summing to 17 s.", "r²SCAN+rVV10+SOC single point with band energies (3 atoms, 288 k-points, bands at 14 k-points): 9 s on 4 vCPUs (Intel Xeon Platinum 8488C).", "Together these used 7.9 vCPU-minutes."]}}